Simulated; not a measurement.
{"formula": "Ba2TiGe2O8", "space_group": "P4bm", "property": "the electronic and static permittivities, Born charges and optical vibrations at Γ", "method": {"name": "the dielectric response, starting from the crystal as relaxed in revPBE+D3", "program": "our DFT code", "run_in": "revPBE+D3", "as_run": ["Our DFT code calculated the response to a field and the vibrations at Γ by perturbation theory in revPBE+D3, for the relaxed crystal."], "by_quantity": ["birefringence: revPBE+D3, of the electrons alone, at long wavelengths; in size", "refractive index: revPBE+D3, of the electrons alone, at long wavelengths"], "in_general": "Perturbation theory gives the electronic permittivity and, except in most magnets, the Born charges. Where it can't take the ground state's functional, another stands in. Harmonic vibrations give the ions' part. Against measurements, r²SCAN's electronic permittivity was typically 5% off (HSE06's 2%), at worst 31% high or 66% low, and the top frequency 3%. Across 120 crystals, r²SCAN's static permittivity was typically 4% off below 20, and 21% above. Our DFT code gives the electrons' response and force constants. A repeat uses VASP. Our own scripts take slopes where runs give only forces or Berry phases, impose symmetry and sum rules, find the modes, and apply Gonze and Lee's formulas."}, "notes": ["Our DFT code calculated the response to a field and the vibrations at Γ by perturbation theory in revPBE+D3, for the relaxed crystal."], "structure": {"cell": {"a": 8.812, "c": 5.402}, "sites": [["Ba", "4c", 0.172, 0.672, 0], ["Ti", "2a", 0, 0, 0.442], ["Ge", "4c", 0.3674, 0.8674, 0.4785], ["O", "2a", 0, 0, 0.7555], ["O", "2b", 0.5, 0, 0.3381], ["O", "4c", 0.3722, 0.8722, 0.7988], ["O", "8d", 0.082, 0.1974, 0.3259]], "relaxed_in": "revPBE+D3", "starting_structure": "a measured one from the Crystallography Open Database"}, "values": {"electronic_permittivity": 3.46, "static_permittivity": 22.3, "refractive_index": 1.861, "birefringence": 0.047, "lowest_optical_vibration_at_Γ_in_cm⁻¹": 25, "highest_vibration_at_Γ_without_the_longitudinal_shift_in_cm⁻¹": 877, "highest_vibration_at_Γ_with_the_longitudinal_shift_in_cm⁻¹": 911}, "notes_on_the_results": {"notes": ["Electronic permittivity ε∞, with the ions held: 3.52 in the plane of a and b and 3.35 along c, with a mean of 3.46. Well below the gap and above the vibrations, the mean gives a refractive index of 1.861, and the birefringence is 0.047, with the lower index for a field along c.", "Born charges in e, as means over directions, with their range over an element's sites: Ba +2.78, Ti +3.93, Ge +3.18, O −2.16 to −1.49.", "Static permittivity, with the ions free and the cell held: 28.9 in the plane of a and b and 9.15 along c, with a mean of 22.3. Of the 18.9 that the ions add to the mean, 12.0 comes from the vibration at 35 cm⁻¹ (kinetic energy 60% Ba, 25% O and 11% Ge) and 2.15 from that at 276 cm⁻¹ (76% O and 18% Ge). The polar vibrations' mean frequency, weighted by what each adds and taken over inverse squares, is 43 cm⁻¹.", "Optical vibrations at Γ, without the longitudinal shift, run from 25 to 877 cm⁻¹, and number 75. The lowest one's kinetic energy is 58% O and 37% Ba, and the highest one's 80% O and 18% Ti. With the field that a long polar wave brings, the highest frequency in any direction is 911 cm⁻¹."]}, "run_times": {"this_calculation": ["Our DFT code, revPBE+D3 DFPT Γ-point phonons, permittivity and Born charges with their ground state (26 atoms, 24 k-points, 96-point k-mesh for the field's response in a reduced basis): 19 min on 16 vCPUs (Intel Xeon)."]}}